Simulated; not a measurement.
{"formula": "C6H10CoO6", "space_group": "C2/c", "property": "magnetic ground state among collinear orders", "method": {"name": "r²SCAN+U+rVV10 (U = 2.3 eV on Co)", "program": "dft", "known_error": "On oxides and halides with a U in our tests, it told rightly whether a magnet has a net moment or is an antiferromagnet in 158 of 184, missed measured ordered moments by 0.3 μB on average, and gave an order to 10 of 11 that really have none. Its competing phases and elements may have used any of our builds. Put on one zero, their energies agreed within 0.13 meV per atom in nine of ten, but about one magnetic run in fifty ended in another state."}, "notes": ["The moments are spins alone, and a site's is that within a sphere whose radius is about 0.4 of its atom's shortest bond.", "In our tests on oxides, the gap in r²SCAN with a U missed measured ones by 0.5 eV on average, and was about as often too wide as too narrow."], "caution": "Some of these results are doubtful; see the notes after them.", "values": {"magnetic_order": "antiferromagnetic", "kind_of_order_is_decided_in_this_method": true, "net_moment_μB_per_formula_unit": 0.0, "site_moments_μB": {"Co": [2.64, -2.64]}, "list_of_orders": [{"order": "spins opposed in all of the Co–Co pairs at 5.36 Å, none at 7.00 Å and none at 7.02 Å", "energy_meV_per_magnetic_atom": -0.6}, {"order": "the ground state's order (spins opposed in all of the Co–Co pairs at 5.36 Å, all at 7.00 Å and none at 7.02 Å)", "energy_meV_per_magnetic_atom": -0.5}, {"order": "spins opposed in half of the Co–Co pairs at 5.36 Å, all at 7.00 Å and all at 7.02 Å", "energy_meV_per_magnetic_atom": -0.3}, {"order": "spins opposed in half of the Co–Co pairs at 5.36 Å, half at 7.00 Å and all at 7.02 Å", "energy_meV_per_magnetic_atom": -0.3}, {"order": "parallel spins", "energy_meV_per_magnetic_atom": 0}]}, "structure": {"cell": {"a": 15.441, "b": 7.02, "c": 8.114, "beta": 115.57}, "sites": [["Co", "4c", 0.25, 0.25, 0], ["H", "8f", 0.041, 0.163, 0.9281], ["H", "8f", 0.0653, 0.3194, 0.4102], ["H", "8f", 0.0872, 0.4657, 0.2531], ["H", "8f", 0.1751, 0.298, 0.388], ["H", "8f", 0.1992, 0.4863, 0.6424], ["C", "8f", 0.041, 0.0423, 0.0114], ["C", "8f", 0.1199, 0.3968, 0.3861], ["C", "8f", 0.136, 0.0229, 0.651], ["O", "8f", 0.1394, 0.1582, 0.7551], ["O", "8f", 0.1602, 0.4571, 0.0201], ["O", "8f", 0.2106, 0.0642, 0.1604]], "relaxed_in": "r²SCAN+U+rVV10 (U = 2.3 eV on Co)", "starting_structure": "a measured one from the Crystallography Open Database"}, "ground_state": {"method": "r²SCAN+U+rVV10", "program": "dft", "energy_above_hull_meV_per_atom": 171}, "notes_on_the_results": {"notes": ["By their coarse meshes of k-points, the list's energies can be several meV off.", "The lowest orders that were compared lie within 1 meV per magnetic atom of each other, so in this method the crystal would order only below about 10 K, if at all, unless other pairs of spins couple more strongly.", "The lowest calculated mixture of competing phases rests on the fitted energy of Co, with which that metal's compounds are usually off by 0.1 eV for each of its atoms, and seldom by over 0.3. Alloys and other metal-rich compounds of Co are left out in r²SCAN+U+rVV10, and one of them might lower the mixture.", "Spins are opposed in all of the Co–Co pairs at 5.36 Å and in all at 7.00 Å. The spins form alternating (001) layers, 3.7 Å apart.", "This is the lowest state found from nine collinear starts. The list's distances and energies, per Co, are from rougher runs with fewer k-points, on the structure relaxed from parallel spins. With the full k-points, and relaxed only where that promised a gain, this state lies 0.6 meV per Co below parallel spins. Relaxing this order promised next to no gain, so its structure is the one to which the parallel start relaxed. The list leaves out further states, from −0.3 up.", "The electrons with a U may settle in several states, and this is the lowest that a search found in this cell."]}}